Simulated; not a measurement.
{"material": "rutile TiO₂ with 1 Be for Ti and 2 Ta for Ti in 8 formula units, in the lowest arrangement found, stress-free", "wanted": "its energy against competing phases", "series": ["rutile TiO₂ with 1 Be for Ti in 8 formula units, made neutral, in the lowest arrangement found, stress-free: what makes it neutral changes", "rutile TiO₂ with 1 M for Ti and 2 Ta for Ti in 8 formula units, in the lowest arrangement found, stress-free: M changes", "rutile TiO₂ with 1 Be for Ti and 2 M for Ti in 8 formula units, in the lowest arrangement found, stress-free: M changes", "rutile TiO₂ with n times 1 Be for Ti and 2 Ta for Ti, in the lowest arrangement found, stress-free: the share changes"], "method": "Plane-wave PAW DFT in VASP 6.6.1 (a patched build, r10), at 0 K and without spin, in a neutral periodic cell, Ti₅BeTa₂O₁₆. It has a cutoff of 600 eV, mostly the GW potentials, a correction for Pulay stress, and 16 k-points, moved a quarter of a step off Γ. The learned potential PET-MAD relaxed all 12 distinct arrangements of the added and missing atoms. It then searched for distortions from 202 shaken starts, and PBEsol relaxed its lowest 3 minima and went on from the lowest. The arrangements had two searches, of which the second and longer favoured symmetric ones, and replaced the first only if PBEsol put it 3 meV per formula unit lower. As the cell repeats, its added Ta and Be atoms form an endless network of sites under 4.7 Å apart. Each functional relaxed the atoms and the lattice itself, and went on downhill wherever a vibration at Γ was unstable, alone or with a strain, whose stiffness was taken from the learned potential. So only distortions with this cell's period were tried. Each other phase has its own search and relaxations, in a cell and on a k-mesh of its own. The α-PbO₂-type cell had no test of its vibrations in DFT. HSE06's energies are for the r²SCAN+rVV10 structures, as PBEsol's on a fine k-mesh plus the hybrid's change from it on a coarse one.", "definitions": "A formula unit is that of the undoped host, TiO₂, with its share of any added or missing atoms. Energies have no zero-point or thermal part, and no surfaces. A cell's framework is the bonds of the cations on Ti's sites, up to 1.3 times each one's mean length. The cell counts as its phase while it keeps most of the ideal framework's bonds, gains few others, and keeps roughly its shape, so it may be tilted, distorted, or rebuilt around a dopant. Coordinations are Hoppe's effective ones.", "known_errors": ["Against measurements, where the first method is judged by marks that were set beforehand.", "The enthalpy from undoped rutile to anatase, brookite and α-PbO₂-type TiO₂, in r²SCAN+rVV10, PBEsol, the LDA and HSE06: 3 changes are off by 169%, 287%, 240% and 305% of their mean size (mark 50%); the sign is right in 0, 0, 0 and 0 of 3 (mark 100%). That misses.", "Every method here puts undoped anatase, brookite and α-PbO₂-type TiO₂ below rutile, though all three are measured to lie above it.", "In four cases, finer k-meshes moved these energies by up to 1.5 meV per formula unit (6% of that difference), and HSE06's by up to 4 meV (1% of that one).", "A doped cell is one arrangement, and not an average over them. So the arrangement, and the cell's shape, can decide the sign of a change, and of a trend with the share.", "The learned potential slightly favours polar forms. Of the first 135 cells that were searched again from another seed, two ended lower, by 1 and 4 meV per formula unit. "], "doubts": ["Some of these results are doubtful; see the notes after them."], "the anatase phase's energy over the rutile one's, in meV per formula unit": {"r²SCAN+rVV10": 70.4, "PBEsol": 23.6, "LDA": 47.7, "HSE06": -4.2, "methods_agree_on_the_sign": "no"}, "the α-PbO₂-type phase's energy over the rutile one's, in meV per formula unit": {"r²SCAN+rVV10": 1.3, "PBEsol": 7.6, "LDA": -2.5, "HSE06": 25.9, "methods_agree_on_the_sign": "no"}, "changes": {"from": "rutile TiO₂, stress-free", "the anatase phase's energy over the rutile one's, in meV per formula unit": {"r²SCAN+rVV10": 74.7, "PBEsol": 86.4, "LDA": 82.3, "HSE06": 87.1, "methods_agree_on_the_sign": "yes"}, "the α-PbO₂-type phase's energy over the rutile one's, in meV per formula unit": {"r²SCAN+rVV10": 27.9, "PBEsol": 30.0, "LDA": 26.0, "HSE06": 32.1, "methods_agree_on_the_sign": "yes"}}, "each_phase_in_r²SCAN+rVV10": {"rutile": {"space_group": "Cm", "a_b_c_A": [4.724, 4.607, 2.941], "volume_per_formula_unit_A3": 32.01, "mean_bond_A_and_coordination": {"Ta": [1.973, 5.7], "Ti": [1.942, 5.6], "Be": [1.635, 3.8]}, "framework's_bonds": {"ideal": 48, "lost": 3, "new": 1}, "largest_shift_from_an_ideal_site_A": 1.57, "HSE06_gap_eV": 4.01}, "anatase": {"space_group": "P1", "a_b_c_A": [3.811, 3.78, 9.641], "volume_per_formula_unit_A3": 34.72, "mean_bond_A_and_coordination": {"Ta": [1.966, 5.8], "Ti": [1.946, 5.9], "Be": [1.58, 3.0]}, "framework's_bonds": {"ideal": 48, "lost": 3, "new": 0}, "largest_shift_from_an_ideal_site_A": 0.83, "HSE06_gap_eV": 3.8}, "α-PbO₂-type": {"space_group": "P1", "a_b_c_A": [4.581, 5.593, 4.888], "volume_per_formula_unit_A3": 31.3, "mean_bond_A_and_coordination": {"Ti": [1.933, 5.3], "Be": [1.652, 3.7], "Ta": [1.969, 5.7]}, "framework's_bonds": {"ideal": 48, "lost": 3, "new": 1}, "largest_shift_from_an_ideal_site_A": 1.3, "HSE06_gap_eV": 4.4}}, "notes_on_the_results": {"doubts": ["The rutile cell is partly rebuilt, since its framework has 1 bond that the ideal phase lacks.", "The α-PbO₂-type cell is partly rebuilt, since its framework has 1 bond that the ideal phase lacks."]}, "run_times": ["a search with the learned potential PET-MAD, 3 runs (24 atoms): 122 to 126 s each on 16 vCPUs (AMD EPYC, Intel Xeon).", "a search with the learned potential PET-MAD, 3 runs (24 atoms): 143 to 170 s each on 32 vCPUs (AMD EPYC).", "PBEsol relaxation in VASP, 19 runs (24 atoms): 45 to 587 s each on 16 vCPUs (AMD EPYC, Intel Xeon).", "PBEsol forces on displaced atoms in VASP, 13 runs (24 atoms): 585 to 1,479 s each on 16 vCPUs (AMD EPYC, Intel Xeon).", "r²SCAN+rVV10 relaxation in VASP, 3 runs (24 atoms): 474 to 1,110 s each on 16 vCPUs (AMD EPYC, Intel Xeon).", "PBEsol permittivity and Born charges by perturbation theory in VASP, 3 runs (24 atoms): 473 to 952 s each on 16 vCPUs (AMD EPYC, Intel Xeon).", "r²SCAN+rVV10 forces on displaced atoms in VASP, 10 runs (24 atoms): 395 to 1,151 s each on 16 vCPUs (AMD EPYC, Intel Xeon).", "r²SCAN+rVV10 relaxation under constant forces in VASP, 5 runs (24 atoms): 696 to 1,680 s each on 16 vCPUs (AMD EPYC).", "r²SCAN+rVV10 levels on a fine mesh in VASP (24 atoms): 627 s on 16 vCPUs (AMD EPYC).", "PBEsol relaxation under constant forces in VASP, 2 runs (24 atoms): 440 to 580 s each on 16 vCPUs (AMD EPYC).", "PBEsol levels on a fine mesh in VASP, 4 runs (24 atoms): 273 to 411 s each on 16 vCPUs (AMD EPYC, Intel Xeon).", "LDA relaxation in VASP, 3 runs (24 atoms): 64 to 336 s each on 16 vCPUs (AMD EPYC, Intel Xeon).", "LDA forces on displaced atoms in VASP, 11 runs (24 atoms): 85 to 739 s each on 16 vCPUs (AMD EPYC, Intel Xeon).", "LDA permittivity and Born charges by perturbation theory in VASP (24 atoms): 1,105 s on 16 vCPUs (AMD EPYC).", "LDA relaxation under constant forces in VASP, 2 runs (24 atoms): 203 to 556 s each on 16 vCPUs (AMD EPYC, Intel Xeon).", "LDA levels on a fine mesh in VASP (24 atoms): 395 s on 16 vCPUs (AMD EPYC).", "HSE06 single point in VASP, 3 runs (24 atoms): 1,204 to 1,294 s each on 32 vCPUs (AMD EPYC).", "dielectric-dependent hybrid single point in VASP (24 atoms): 880 s on 32 vCPUs (AMD EPYC)."]}